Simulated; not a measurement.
{"formula": "YVS4", "space_group": "P-1", "property": "refractive index and optical absorption", "method": {"name": "r²SCAN+rVV10 by independent particles, moved to HSE06's gap, without excitons, local fields, phonons or spin–orbit coupling", "program": "dft", "known_error": "In our tests on 54 crystals with direct gaps over 1.2 eV, it missed the refractive index measured below the gap by 3% on average, while Abbe numbers were about a quarter too high, and absorption near the edge was often only half the measured."}, "notes": ["Local fields would lower the index and the absorption most for light polarised perpendicular to its layers. In our tests on four layered semiconductors, that index less the one within the layers was 0.2 to 0.6 too high, so a large birefringence may be half the real one, and a small one many times too small or of the wrong sign.", "The onsets share the error of HSE06's gap. We have no test on such crystals, and in our tests on other compounds of early transition metals HSE06 was usually wider than the measured gap, mostly an edge of absorption, by 0.4 to 1.0 eV.", "Coordinates of k are in the reciprocal axes of the conventional cell.", "The remaining notes are on the crystal's structure and ground state.", "The gap in r²SCAN+rVV10 is typically 20 to 30% too narrow, by our tests."], "structure": {"cell": {"a": 6.532, "b": 6.695, "c": 6.795, "alpha": 86.1, "beta": 89.73, "gamma": 81}, "sites": [["Y", "2i", 0.205, 0.201, 0.067], ["V", "2i", 0.2996, 0.7626, 0.8026], ["S", "2i", 0.0798, 0.0326, 0.7352], ["S", "2i", 0.1129, 0.5249, 0.777], ["S", "2i", 0.4021, 0.7819, 0.0993], ["S", "2i", 0.4402, 0.2559, 0.3829]], "relaxed_in": "r²SCAN+rVV10", "starting_structure": "a calculated one from the Open Quantum Materials Database"}, "values": {"refractive_index_at_long_wavelengths": 2.59, "electronic_permittivity": 6.72, "refractive_index_at_589_nm": 2.92, "refractive_index_at_589_nm_by_polarisation": {"at 24° from c": 2.72, "at 27° from b": 2.9, "at 9° from a": 3.12}, "birefringence_at_long_wavelengths": 0.266, "birefringence_at_589_nm": 0.395, "abbe_number": null, "onset_of_direct_absorption_at_1_per_μm_eV": 2.44, "onset_above_band_gap_eV": 0.22, "onset_of_direct_absorption_at_10_per_μm_eV": 2.72, "direct_absorption_at_589_nm_per_μm": 0, "efficiency_of_an_ideal_solar_cell_0.5_μm_thick_by_direct_absorption_percent": 12.2}, "ground_state": {"method": "r²SCAN+rVV10", "program": "dft", "energy_above_hull_meV_per_atom": 102, "magnetic_order": "none"}, "notes_on_the_results": {"notes": ["Every transition is moved up by 0.73 eV, which makes the least direct gap 2.37 eV, as in HSE06. The band gap in HSE06 is 2.22 eV, and without phonons nothing is absorbed between the two.", "The transition across r²SCAN+rVV10's least direct gap, at a point near k = (0.17, 0.06, 0.33), is weak: its Kane energy 2|p|²/m is 0.01 eV, as a mean over polarisations. The first transition at that point whose mean Kane energy is 1 eV or more lies 1.78 eV higher.", "Some polarisation reaches 1 per μm at 2.40 eV, and at 2.63 eV all of them do, a spread of 0.23 eV. The first polarisation lies at 14° from b and the last at 17° from c, 72° apart.", "Up to 9 eV, the mean ε₂, smoothed by 0.1 eV, has peaks of 9.1 at 4.2 eV, 7.1 at 5.7 eV and 5.2 at 7.3 eV.", "The mean index rises by 0.4923 from 656 to 486 nm, for an Abbe number of 3.9, which doesn't count, since the crystal absorbs at or near those wavelengths.", "Sunlight (AM1.5G) offers 10.3 mA/cm² above the band gap of 2.22 eV, of which a film 500 nm thick on a mirror, with no reflection at its front, absorbs 7.0 by direct transitions. With only the radiative loss of a perfect absorber with that gap, a film's efficiency would be 12.2%."]}, "run_times": {"this_property": ["HSE06 single point with band energies (12 atoms, 48 k-points, bands at 8 k-points): 24 s on 16 vCPUs (AMD EPYC).", "r²SCAN+rVV10 single point with independent-particle optics (12 atoms, 60 k-points, 122 bands, k·p interpolation between the k-points): 23 s on 16 vCPUs (AMD EPYC).", "r²SCAN+rVV10 single point with independent-particle optics (12 atoms, 60 k-points, 1 k-point for the optics, 42 empty bands): 15 s on 16 vCPUs (AMD EPYC).", "Together these used 17 vCPU-minutes."]}}